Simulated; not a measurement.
{"formula": "CuGaCr4Se8", "space_group": "F-43m", "property": "lattice thermal conductivity", "of": {"temperature_K": 600}, "method": {"name": "the phonons' Boltzmann equation with three-phonon, four-phonon and isotope scattering but none by electrons or spins, and wave-like tunnelling between branches, on forces from r²SCAN", "program": "The DFT code, phono3py 4.13 and FourPhonon 1.3, with our own scripts for the force constants", "known_error": "In our test of r²SCAN near 300 K on 44 crystals that are bonded in three dimensions, it lay typically 13% above single crystals' measured values and 50% above polycrystals', and one in ten was off by a factor of 2. None of those was a metal or a magnet, or held hydrogen."}, "notes": ["The crystal is taken as perfectly ordered, and any mixing of its elements on one kind of site, as in a solid solution, would usually lower the conductivity, and greatly if their masses differ widely.", "The conductivity is a mean over directions, for the perfect lattice as it is at 0 K, whether or not that survives to this temperature.", "The force constants were fitted to the forces in 56 randomly displaced supercells, without the long-range forces of Born charges, which need a gap.", "The forces are those of the ferromagnetic state that was calculated, at 0 K. Heat that the spins carry is left out, and so is their scattering of phonons. That scattering would lower the lattice's part, above all where the spins are disordered.", "In r²SCAN the crystal has no gap, or one of under 0.1 eV. Heat that electrons carry, which is most of a good metal's, is left out, and so is their scattering of phonons. In our test, InAs, InSb and black phosphorus, whose calculated gaps are under 0.1 eV, came within 13% of their measured conductivities. Cu, TiC and θ-TaN came within 15% of the lattice's part in published calculations that have that scattering, but W was 4 times as high. Al was about 2 to 3.5 times as high as published even without it. TiN, HfN, TaC and NbC, which were checked for their high values, were 4 to 9 times as high as published lattice parts.", "The strongest bonds set the cubic forces' share, which says little of a loosely held atom.", "The carriers' medians are weighted by the heat that each mode carries, and that of the free path needn't be the product of the other two. These medians follow whichever modes still carry the heat, so more scattering can raise them.", "Branches are counted from the lowest at each wavevector.", "The phonons' mesh has 729 wavevectors, and a listed mode's share of the heat is that of all its equivalent wavevectors together. The modes nearest Γ also stand for the longer waves that the mesh misses, so their shares, and those of the lowest frequencies, depend on the mesh.", "Tunnelling between branches is in the conductivity, and is left out of the shares of the heat and of the medians.", "An element's sites are numbered in the order in which the structure lists them.", "The heat capacity and the diffusivity too are the vibrations' alone.", "The supercells' electrons are smeared by 0.2 eV, which weakens any anomaly that comes from the Fermi surface.", "Wavevectors q are in the reciprocal axes of the conventional cell.", "The remaining notes are on the crystal's structure and ground state.", "r²SCAN can give a metal moments that are too large, or that the real one lacks, and can choose the wrong order."], "caution": "The crystal's structure or ground state is in some doubt; see the notes after the results.", "structure": {"cell": {"a": 10.495}, "sites": [["Cu", "4a", 0, 0, 0], ["Ga", "4c", 0.25, 0.25, 0.25], ["Cr", "16e", 0.629, 0.629, 0.629], ["Se", "16e", 0.3839, 0.3839, 0.3839], ["Se", "16e", 0.8672, 0.8672, 0.8672]], "relaxed_in": "r²SCAN", "starting_structure": "a calculated one from the Materials Project"}, "values": {"conductivity_W_per_m_K": 4.8, "isotopically_pure_conductivity_W_per_m_K": 4.8, "conductivity_in_100_nm_grains_W_per_m_K": 3.0, "frequency_below_which_heat_is_carried_in_100_nm_grains_cm-1": {"50%": 58, "90%": 122}, "percent_of_heat_by_the_lowest_three_branches_in_100_nm_grains": 77, "lattice_thermal_diffusivity_mm2_per_s": 2.4, "isochoric_heat_capacity_MJ_per_m3_K": 1.97, "heat_carriers": {"median_free_path_nm": 49, "median_speed_km_per_s": 2.4, "median_lifetime_ps": 16, "percent_of_heat_capacity_that_carries_half_the_heat": 0.8}, "frequency_below_which_heat_is_carried_cm-1": {"50%": 48, "90%": 106}, "percent_of_heat_by_frequency_cm-1": {"0 to 20": 19, "20 to 40": 22, "40 to 60": 29, "60 to 80": 15, "80 to 100": 5, "100 to 120": 4, "120 to 140": 4, "over 140": 3}, "percent_of_heat_by_branch": {"1": 29, "2": 34, "3": 22, "4": 1, "5": 1, "6": 1, "7 to 42": 11}, "modes_that_carry_the_most_heat": [{"branch": 1, "at": "q = (2/9, 0, 0)", "equivalent_wavevectors": 6, "frequency_cm-1": 20, "speed_km_per_s": 2.7, "lifetime_ps": 170, "percent_of_heat": 5.5}, {"branch": 2, "at": "q = (2/9, 0, 0)", "equivalent_wavevectors": 6, "frequency_cm-1": 20, "speed_km_per_s": 2.7, "lifetime_ps": 170, "percent_of_heat": 5.5}, {"branch": 3, "at": "q = (1/9, 1/9, 1/9)", "equivalent_wavevectors": 8, "frequency_cm-1": 30, "speed_km_per_s": 4.9, "lifetime_ps": 35, "percent_of_heat": 5.3}, {"branch": 1, "at": "q = (1/9, 1/9, 1/9)", "equivalent_wavevectors": 8, "frequency_cm-1": 15, "speed_km_per_s": 2.4, "lifetime_ps": 100, "percent_of_heat": 3.9}, {"branch": 2, "at": "q = (1/9, 1/9, 1/9)", "equivalent_wavevectors": 8, "frequency_cm-1": 15, "speed_km_per_s": 2.4, "lifetime_ps": 100, "percent_of_heat": 3.9}, {"branch": 3, "at": "q = (1/3, 1/9, 1/9)", "equivalent_wavevectors": 24, "frequency_cm-1": 55, "speed_km_per_s": 4.4, "lifetime_ps": 14, "percent_of_heat": 3.8}, {"branch": 3, "at": "q = (2/9, 0, 0)", "equivalent_wavevectors": 6, "frequency_cm-1": 32, "speed_km_per_s": 4.5, "lifetime_ps": 31, "percent_of_heat": 2.8}, {"branch": 2, "at": "q = (1/3, 1/9, 1/9)", "equivalent_wavevectors": 24, "frequency_cm-1": 31, "speed_km_per_s": 2.5, "lifetime_ps": 33, "percent_of_heat": 2.8}], "heat_capacity_weighted_anharmonic_linewidth_percent_of_frequency": 2.0, "cubic_forces_at_classical_thermal_displacements_percent_of_harmonic": 24, "four_phonon_percent_of_heat_carrying_phonons_scattering": 11, "tunnelling_percent_of_conductivity": 6}, "ground_state": {"method": "r²SCAN", "program": "dft", "energy_above_hull_meV_per_atom": 0, "magnetic_order": "ferromagnetic", "kind_of_order_is_decided_in_this_method": false}, "notes_on_the_results": {"notes": ["The conductivity would be 12% higher without four-phonon scattering, and 1% lower in the relaxation-time approximation.", "Our own correction for the longest sound waves, which phono3py's mesh samples poorly, gives 12% of the conductivity.", "The grains' walls are taken to scatter every phonon. The conductivity in grains includes 0.27 W/(m K) of tunnelling, which was calculated again with the walls' scattering added to the modes' widths.", "Tunnelling isn't calculated again for the mean values without four-phonon scattering and with one isotope of each element, but is held at 0.27 W/(m K).", "By the fitted force constants, the lowest optical mode at Γ is 99 cm⁻¹, with 71% of its kinetic energy on Se (43% on Se2 and 28% on Se1) and 29% on Cr; and the lowest mode of the waves that double the cell, at L, is 55 cm⁻¹, moving the atoms mostly across the wavevector, with 68% of its kinetic energy on Se (37% on Se2 and 30% on Se1) and 23% on Cr. A mode can be low because its atoms are heavy, so these shares needn't show which atom is held most loosely.", "A separate calculation of its harmonic spectrum, by frozen waves, found no imaginary mode at its own wavevectors.", "The remaining notes are on the crystal's structure and ground state.", "The magnetic order is undecided, since the lowest states are too close to rank with confidence.", "The gap depends on the order: in r²SCAN and on the same k-points, another state, with opposed spins and no net moment, has a gap of 0.59 eV.", "The ground state's bands, in r²SCAN, touch or overlap only slightly, and that functional can close a real gap."]}, "run_times": {"this_property": ["Drawing of randomly displaced supercells: 1 s on 4 vCPUs (AMD EPYC).", "r²SCAN single point, 60 runs (spin-polarised): from 67 s (42 atoms, 24 k-points) to 3.1 min (70 atoms, 16 k-points) on 16 vCPUs (AMD EPYC), summing to 2.0 h.", "phono3py and FourPhonon, phonon Boltzmann transport with three-phonon scattering and randomly sampled four-phonon processes, after a fit of force constants to given forces (14 atoms, 729 three-phonon q-points): 1.7 min on 16 vCPUs (AMD EPYC).", "Together these used 32 vCPU-hours."]}}